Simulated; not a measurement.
{"formula": "RbLiCeCl6", "space_group": "P-31c", "property": "effective masses", "method": {"name": "r²SCAN+rVV10 without spin–orbit coupling or phonons, as the bare bands' conductivity masses, averaged over each edge's carriers at 300 K", "program": "The DFT code and BoltzTraP2 26.3.1"}, "notes": ["A carrier's mass is the harmonic mean over directions.", "The distance to the next band is the least at one k-point, among the states within 0.1 eV of the edge.", "A density-of-states mass gives the effective density of states at 300 K, and can lie under the conductivity mass where a band isn't parabolic.", "Values are capped at 50 mₑ. A heavier mass is only rough, and the interpolation's noise can make it far too light.", "The remaining notes are on the crystal's structure and ground state.", "The gap of a halide in r²SCAN+rVV10 is typically 25 to 35% too narrow, by our tests."], "caution": "Some of these results are doubtful; see the notes after them.", "structure": {"cell": {"a": 6.712, "c": 14.269}, "sites": [["Rb", "2b", 0, 0, 0], ["Li", "2c", "1/3", "2/3", 0.25], ["Ce", "2d", "2/3", "1/3", 0.25], ["Cl", "12i", 0.0066, 0.3734, 0.1451]], "relaxed_in": "r²SCAN+rVV10", "starting_structure": "a calculated one from the Alexandria database"}, "values": {"electron_mass_mₑ": "over 50", "electron_masses_by_direction_mₑ": {"in the ab plane": "over 50", "along c": "over 50"}, "electron_density_of_states_mass_mₑ": 41, "effective_density_of_conduction_states_at_300_K_per_cm3": 6.5e+21, "conduction_bottom_at": "Γ", "distance_to_the_next_conduction_band_eV": 0.0, "hole_mass_mₑ": 23, "hole_masses_by_direction_mₑ": {"in the ab plane": 21, "along c": 25}, "hole_density_of_states_mass_mₑ": 21, "effective_density_of_valence_states_at_300_K_per_cm3": 2.3e+21, "valence_top_at": "M", "distance_to_the_next_valence_band_eV": 0.0}, "ground_state": {"method": "r²SCAN+rVV10", "program": "dft", "energy_above_hull_meV_per_atom": 29, "magnetic_order": "none"}, "notes_on_the_results": {"notes": ["The conduction band comes within 0.02 eV of its bottom at M too.", "Electrons, whose edge lies at Γ: 13000 mₑ in the ab plane and 48000 along c, with a harmonic mean of 17000. Their band comes within 0.02 eV of that edge at M, where the gap counts as direct. Their density-of-states mass, with all bands and valleys, is 40.7 mₑ. Two bands meet at the edge, to within 5 meV.", "The conduction band may be cerium's 4f, which r²SCAN misplaces.", "The interpolation failed our checks on a uniform k-mesh of 108 points, so these masses are from one of 324, with any finer points near the band edges."], "on_the_method": {"known_error": "We have no test on bands as narrow as its electrons' and holes', whose masses depend strongly on the functional, and whose real carriers often hop as small polarons."}}, "run_times": {"this_property": ["r²SCAN+rVV10 single point with band energies, 9 runs (18 atoms, 32 k-points): from 8 s (bands at 17 k-points) to 45 s (bands at 320 k-points) on 16 vCPUs (AMD EPYC), summing to 3.9 min.", "r²SCAN+rVV10 single point with band energies, 2 runs (18 atoms, 32 k-points, bands at 1 k-point): 16 to 19 s each on 4 vCPUs (Intel Xeon).", "BoltzTraP2, band interpolation and Boltzmann transport, 2 runs (18 atoms, 29 bands): 6 s (69 irreducible k-points) and 10 s (521 irreducible k-points) on 4 vCPUs (AMD EPYC).", "Together these used 66 vCPU-minutes."]}}